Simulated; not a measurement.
{"formula": "Li2AgBrCl2", "space_group": "Cmc2_1", "property": "effective masses", "method": {"name": "r²SCAN without spin–orbit coupling or phonons, as the bare bands' conductivity masses, averaged over each edge's carriers at 300 K", "program": "The DFT code and BoltzTraP2 26.3.1", "known_error": "In our tests against HSE06 with spin–orbit coupling, r²SCAN's mean masses were 8% off for the electrons of 12 semiconductors and 13% off for the holes of nine, which were mostly too light."}, "notes": ["A carrier's mass is the harmonic mean over directions.", "The distance to the next band is the least at one k-point, among the states within 0.1 eV of the edge.", "Values are capped at 50 mₑ. A heavier mass is only rough, and the interpolation's noise can make it far too light.", "Coordinates of k are in the reciprocal axes of the conventional cell.", "The remaining notes are on the crystal's structure and ground state.", "r²SCAN puts Cu's and Ag's filled d levels too high, so such a compound's gap is typically 1 to 2 eV too narrow, and can close."], "values": {"electron_mass_mₑ": 0.47, "electron_masses_by_direction_mₑ": {"along c": 0.45, "along b": 0.47, "along a": 0.51}, "electron_density_of_states_mass_mₑ": 0.47, "effective_density_of_conduction_states_at_300_K_per_cm3": 8e+18, "conduction_bottom_at": "Γ", "distance_to_the_next_conduction_band_eV": 1.39, "hole_mass_mₑ": 2.4, "hole_masses_by_direction_mₑ": {"along c": 0.82, "along a": "over 50", "along b": "over 50"}, "hole_density_of_states_mass_mₑ": 15, "effective_density_of_valence_states_at_300_K_per_cm3": 1.5e+21, "valence_top_at": "near k = (0.42, 0.43, 0.43)", "distance_to_the_next_valence_band_eV": 0.0}, "structure": {"cell": {"a": 12.43, "b": 7.02, "c": 6.453}, "sites": [["Li", "8b", 0.1776, 0.157, 0], ["Ag", "4a", 0, 0.3148, 0.4668], ["Br", "4a", 0, 0.3054, 0.8937], ["Cl", "8b", 0.1816, 0.1551, 0.3656]], "relaxed_in": "r²SCAN", "starting_structure": "a calculated one from the Alexandria database"}, "ground_state": {"method": "r²SCAN", "program": "dft", "energy_above_hull_meV_per_atom": 35, "magnetic_order": "none"}, "notes_on_the_results": {"notes": ["Holes, whose edge lies at a point near k = (0.42, 0.43, 0.43): 0.82 mₑ along c, 55 along a and 110 along b, with a harmonic mean of 2.40. Their density-of-states mass, with all bands and valleys, is 15.0 mₑ. At the edge's own wavevector, the next band lies 0.11 eV lower. Among the states within 0.1 eV of the edge, that vertical distance falls to zero."]}, "run_times": {"this_property": ["r²SCAN single point with band energies, 2 runs (12 atoms, 36 k-points): 10 s (bands at 1 k-point) and 29 s (bands at 42 k-points) on 4 vCPUs (Intel Xeon).", "r²SCAN single point with band energies, 5 runs (12 atoms, 36 k-points): from 7 s (bands at 251 k-points) to 29 s (bands at 320 k-points) on 16 vCPUs, summing to 92 s.", "BoltzTraP2, band interpolation and Boltzmann transport (12 atoms, 7 bands, 769 irreducible k-points): 18 s on 4 vCPUs (AMD EPYC).", "Together these used 28 vCPU-minutes."]}}